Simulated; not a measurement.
{"material": "amorphous Sn₅₆Zn₂₅In₁₉ oxide", "family": "amorphous oxide semiconductors", "design": {"base": "Sn", "second": "Zn", "second_percent": 25, "third": "In", "third_percent": 19, "fourth": null, "fourth_percent": 0}, "nominal_atomic_percent": {"In": 7.16, "O": 62.34, "Sn": 21.09, "Zn": 9.42}, "method": "One cell of this glass, which learned potentials quenched from the melt and DFT then relaxed. One cell's values scatter about the glass's. Springs kept the hot anions from pairing. So fast a quench leaves more disorder than a real glass has, and the composition may really crystallise or unmix. VASP then calculated the cells in r²SCAN+rVV10 at one k-point, without spin. A cell counts as relaxed if no force is over 0.15 eV/Å. A learned potential proposes how the ions follow a strain or a field, and directions in which it slides are pinned. That can leave one cell's modulus a fifth too high. The moduli are Voigt's averages, an upper bound. Neighbours are counted within 1.32 times the cation's usual distance to its three nearest anions, and their means are over the cations. The mean bond length averages each kind of bond's median. The formation energy is from the elements' crystals and molecules, whose runs had their own cutoff and k-meshes, with no correction. The electrons' responses are plain r²SCAN's. ε∞ is from our DFT code, by perturbation theory on a 3×3×3 mesh, with the cells as VASP had relaxed them. The ions' part of κ is VASP's, with Born charges from a finite field at one k-point. The spectrum is VASP's, of independent electrons on a 3×3×3 mesh, with the empty bands raised by HSE06's shift. Tauc's line is fitted where α is 30,000 to 200,000 per cm, and no gap is given where it ends well below the cells' lowest transitions. The index is at 633 nm, from our DFT code's ε∞, with that spectrum's dispersion.", "check_against_measurements": {"summary": "Against measurements on dense films and bulk glasses of oxides and oxynitrides, this method's mean error, and its root-mean-square error in a change, were: density 1% low and 5% (45 cases); Young's modulus 18% low and 21% (29 cases); index 1% high and 3% (34 cases); dielectric constant κ 3% low and 37% (76 cases); Tauc gap 13% low and 23% (31 cases, and 1 with no value). Over amorphous materials of all sorts, they were 1% high and 2% for 50 bond lengths, and 1% high and 13% for 53 coordination numbers. No formation energy or thermal conductivity was compared. Those cases had ε∞ from VASP's finite field at one k-point, so the index and κ with our DFT code's ε∞ haven't been compared with measurements.", "properties": {"density": {"bar": "met", "least_change_taken_as_resolved": "12%"}, "Young's modulus": {"bar": "missed, with an error in a change of 21% (23% among films), against a bar of 11% and 64% for predicting no change", "least_change_taken_as_resolved": "26%"}, "refractive index": {"bar": "missed, with an error in a change of 4.1% among films, against a bar of 3.5% and 19% for predicting no change", "least_change_taken_as_resolved": "7%"}, "dielectric constant κ": {"bar": "missed, with an error in a change of 37% (45% among films), against a bar of 15% and 90% for predicting no change", "least_change_taken_as_resolved": "57%"}, "mean bond length": {"bar": "missed, with an error in a change of 2.7% among films, against a bar of 2% and 22% for predicting no change", "least_change_taken_as_resolved": "4%"}, "mean coordination number": {"bar": "missed, with an error in a change of 13% (15% among films), against a bar of 10% and 69% for predicting no change", "least_change_taken_as_resolved": "17%"}}}, "atoms_in_the_cell": {"In": 8, "O": 63, "Sn": 21, "Zn": 9}, "density_g_per_cm3": 6.532, "youngs_modulus_gpa": 120.855, "mean_coordination": 5.5, "mean_bond_length_angstrom": 2.082, "formation_energy_ev_per_atom": -1.728, "static_dielectric_constant": 13.303, "refractive_index": 2.159, "bulk_modulus_gpa": 112.042, "shear_modulus_gpa": 45.771, "electronic_dielectric_constant": 4.373, "hse06_gap_between_levels_at_gamma_ev": 2.012, "failures": [], "structure_from_the_learned_potential": {"cubic_cell_side_angstrom": 10.85, "positions_angstrom": {"In": [[4.533, 3.921, 7.02], [0.218, 7.363, 2.832], [10.45, 3.807, 7.856], [7.738, 0.614, 3.383], [9.711, 3.014, 3.835], [8.3, 5.898, 9.979], [2.895, 10.38, 10.621], [9.238, 0.79, 9.198]], "O": [[3.707, 6.554, 2.219], [10.256, 10.482, 10.541], [7.822, 2.518, 4.491], [1.684, 8.894, 0.666], [1.012, 4.695, 9.271], [9.456, 4.119, 10.601], [2.666, 2.78, 6.862], [2.707, 1.536, 9.96], [5.231, 2.699, 5.416], [1.957, 8.314, 3.531], [8.112, 7.973, 6.607], [8.79, 4.352, 2.484], [1.165, 0.082, 6.419], [5.534, 7.56, 0.054], [3.456, 10.416, 4.969], [6.686, 7.047, 2.484], [9.14, 5.446, 8.12], [0.817, 3.441, 3.388], [0.501, 2.417, 0.809], [3.965, 10.084, 1.676], [5.034, 0.026, 10.338], [1.441, 0.546, 2.45], [0.921, 5.201, 6.736], [4.857, 2.797, 8.878], [5.81, 4.636, 2.989], [7.631, 9.305, 3.889], [9.152, 1.635, 2.121], [0.49, 6.461, 0.877], [9.001, 5.182, 5.296], [3.129, 2.493, 3.875], [9.644, 10.28, 7.588], [7.663, 1.857, 10.131], [8.905, 2.24, 7.465], [4.844, 8.447, 8.193], [5.607, 0.731, 3.758], [4.271, 7.806, 5.015], [3.752, 5.661, 7.822], [3.951, 0.174, 7.377], [3.423, 4.906, 5.133], [1.844, 10.077, 8.775], [10.137, 9.078, 1.936], [6.576, 6.319, 5.124], [9.088, 7.066, 3.317], [4.076, 2.249, 1.507], [0.182, 7.723, 8.872], [1.11, 5.957, 4.103], [2.37, 4.241, 1.033], [10.65, 8.234, 5.758], [6.787, 6.794, 8.564], [0.277, 1.81, 8.346], [2.159, 7.933, 6.954], [8.769, 7.699, 0.11], [4.533, 5.099, 10.581], [2.839, 7.145, 9.748], [6.6, 4.315, 7.178], [9.419, 0.235, 4.779], [7.06, 4.886, 0.455], [6.531, 1.073, 7.123], [0.0, 2.872, 5.739], [6.576, 2.125, 1.909], [7.177, 10.076, 1.408], [7.238, 10.16, 9.142], [5.816, 9.582, 6.049]], "Sn": [[5.132, 2.77, 3.326], [10.222, 1.04, 6.4], [6.01, 1.212, 9.045], [5.449, 5.876, 1.344], [6.801, 8.875, 7.727], [7.697, 5.915, 6.779], [5.079, 0.703, 5.722], [8.17, 8.451, 2.061], [7.704, 5.565, 3.647], [2.711, 10.072, 3.166], [1.856, 3.643, 5.166], [0.538, 9.17, 7.42], [3.029, 6.578, 4.119], [4.765, 6.646, 9.263], [2.19, 1.143, 8.041], [10.688, 8.513, 10.769], [3.765, 9.047, 6.561], [1.798, 6.28, 8.263], [8.054, 3.117, 0.954], [2.095, 2.484, 2.09], [0.517, 4.395, 0.329]], "Zn": [[2.501, 7.042, 0.78], [7.364, 2.746, 6.339], [10.632, 6.315, 5.588], [5.38, 0.579, 1.425], [9.074, 9.144, 5.207], [6.16, 8.159, 4.552], [3.775, 3.233, 10.522], [6.245, 9.325, 10.74], [10.593, 0.555, 1.371]]}}, "structure_relaxed_by_dft": {"cubic_cell_side_angstrom": 10.838, "positions_angstrom": {"In": [[4.526, 3.926, 7.0], [0.219, 7.38, 2.86], [10.442, 3.794, 7.863], [7.731, 0.612, 3.368], [9.7, 3.01, 3.828], [8.29, 5.891, 9.965], [2.895, 10.358, 10.605], [9.205, 0.766, 9.181]], "O": [[3.708, 6.541, 2.228], [10.25, 10.461, 10.513], [7.81, 2.51, 4.481], [1.681, 8.894, 0.672], [1.011, 4.698, 9.275], [9.444, 4.109, 10.576], [2.663, 2.773, 6.848], [2.701, 1.528, 9.956], [5.222, 2.697, 5.404], [1.966, 8.317, 3.539], [8.119, 7.956, 6.606], [8.78, 4.346, 2.471], [1.162, 0.079, 6.406], [5.527, 7.549, 0.056], [3.452, 10.409, 4.977], [6.682, 7.039, 2.472], [9.136, 5.435, 8.107], [0.813, 3.453, 3.378], [0.498, 2.423, 0.803], [3.957, 10.068, 1.678], [5.03, 0.016, 10.322], [1.427, 0.552, 2.461], [0.924, 5.185, 6.732], [4.846, 2.803, 8.856], [5.801, 4.627, 2.985], [7.613, 9.301, 3.88], [9.141, 1.638, 2.108], [0.478, 6.471, 0.889], [8.989, 5.151, 5.286], [3.115, 2.486, 3.877], [9.626, 10.253, 7.563], [7.642, 1.864, 10.111], [8.896, 2.227, 7.463], [4.842, 8.435, 8.186], [5.601, 0.722, 3.752], [4.274, 7.789, 5.041], [3.742, 5.659, 7.811], [3.958, 0.187, 7.383], [3.429, 4.896, 5.125], [1.86, 10.05, 8.752], [10.119, 9.084, 1.944], [6.579, 6.32, 5.115], [9.079, 7.058, 3.321], [4.063, 2.246, 1.504], [0.178, 7.71, 8.861], [1.115, 5.948, 4.102], [2.366, 4.253, 1.045], [10.645, 8.213, 5.731], [6.778, 6.782, 8.556], [0.278, 1.802, 8.349], [2.153, 7.913, 6.935], [8.749, 7.697, 0.109], [4.523, 5.09, 10.568], [2.836, 7.151, 9.744], [6.592, 4.314, 7.166], [9.416, 0.229, 4.758], [7.046, 4.879, 0.449], [6.53, 1.076, 7.117], [0.004, 2.863, 5.732], [6.562, 2.129, 1.902], [7.174, 10.075, 1.401], [7.249, 10.142, 9.127], [5.822, 9.579, 6.054]], "Sn": [[5.12, 2.762, 3.318], [10.208, 1.036, 6.382], [5.99, 1.216, 9.034], [5.441, 5.866, 1.342], [6.8, 8.854, 7.72], [7.694, 5.906, 6.77], [5.082, 0.704, 5.718], [8.158, 8.442, 2.059], [7.696, 5.557, 3.636], [2.71, 10.078, 3.172], [1.851, 3.644, 5.161], [0.534, 9.152, 7.401], [3.029, 6.578, 4.127], [4.757, 6.636, 9.253], [2.186, 1.146, 8.033], [10.676, 8.496, 10.765], [3.757, 9.047, 6.57], [1.794, 6.276, 8.258], [8.042, 3.111, 0.943], [2.087, 2.488, 2.086], [0.509, 4.409, 0.345]], "Zn": [[2.5, 7.035, 0.791], [7.363, 2.747, 6.33], [10.611, 6.291, 5.586], [5.386, 0.565, 1.421], [9.06, 9.125, 5.194], [6.148, 8.159, 4.546], [3.758, 3.229, 10.502], [6.252, 9.307, 10.717], [10.583, 0.549, 1.358]]}}, "run_times": ["r²SCAN response to a field in our DFT code, 4 runs (98 to 101 atoms): 27 to 35 s each on one H100."]}